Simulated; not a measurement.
{"formula": "Ag3Cl4F", "space_group": "Cc", "property": "Bader charges", "method": {"name": "r²SCAN+rVV10, with Bader's analysis of the density", "program": "our DFT code", "known_error": "In our tests on over 100 crystals, our DFT code's and VASP's mean charges of an element differed by 0.01 e in the median, and by about 0.3 e at most, in perchlorates, where our DFT code's match a calculation with all the electrons."}, "notes": ["Sites are numbered by element in the order of the structure's list, and are given only where an element's atoms differ by 0.05 e or more.", "A Bader charge is not an oxidation state: in a salt it's usually smaller, and in an alloy it also counts how the atoms share the space.", "Our own script averages the atoms' charges, and gives any maximum of the density on a bond between two like atoms of a non-metal or metalloid to those atoms.", "The remaining notes are on the crystal's structure and ground state.", "r²SCAN+rVV10 can choose the wrong magnetic order, or give one to a crystal that really has none."], "caution": "The crystal's structure or ground state is in some doubt; see the notes after the results.", "structure": {"cell": {"a": 12.121, "b": 6.288, "c": 10.022, "beta": 114.62}, "sites": [["Ag", "4a", 0, 0.0048, 0], ["Ag", "4a", 0.1519, 0.5084, 0.7367], ["Ag", "4a", 0.2533, 0.0155, 0.4331], ["Cl", "4a", 0.0489, 0.1742, 0.2787], ["Cl", "4a", 0.1524, 0.2893, 0.987], ["Cl", "4a", 0.2489, 0.205, 0.6869], ["Cl", "4a", 0.453, 0.1358, 0.0785], ["F", "4a", 0.3159, 0.3215, 0.381]], "relaxed_in": "r²SCAN+rVV10", "starting_structure": "a calculated one from the Alexandria database"}, "values": {"mean_charges_e": {"Ag": 0.84, "Cl": -0.46, "F": -0.68}, "charges_of_unlike_sites_e": {"Ag1": 0.74, "Ag2": 0.9, "Ag3": 0.89, "Cl1": -0.45, "Cl2": -0.49, "Cl3": -0.5, "Cl4": -0.41}, "mean_basin_volumes_Å3": {"Ag": 17.4, "Cl": 26.3, "F": 15.6}}, "ground_state": {"method": "r²SCAN+rVV10", "program": "our DFT code", "energy_above_hull_meV_per_atom": 43, "magnetic_order": "antiferromagnetic", "kind_of_order_is_decided_in_this_method": false}, "notes_on_the_results": {"notes": ["The remaining notes are on the crystal's structure and ground state.", "The crystal's relaxation moved far from the starting structure.", "Started from a learned potential's guess instead, DFT relaxes the crystal into another form, with space group Cc and 20.99 Å³ per atom, which is 14 meV per atom lower.", "Another structure of this formula, one from Alexandria in space group Cc too but with its atoms arranged differently, lies 14 meV per atom below the crystal.", "In r²SCAN+rVV10, a gap as narrow as this crystal's is often half the real one, or less."]}, "run_times": {"this_property": ["Our DFT code, r²SCAN+rVV10 single point with Bader charges (32 atoms, 120 k-points, spin-polarised): 5.2 min on 16 vCPUs (Intel Xeon)."]}}